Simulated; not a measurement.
{"formula": "Ti2IrZn", "space_group": "Cmcm", "property": "Bader charges", "method": {"name": "r²SCAN, with Bader's analysis of the density", "program": "our DFT code", "known_error": "In our tests on over 100 crystals, our DFT code's and VASP's mean charges of an element differed by 0.01 e in the median, and by about 0.3 e at most, in perchlorates, where our DFT code's match a calculation with all the electrons."}, "notes": ["A Bader charge is not an oxidation state: in a salt it's usually smaller, and in an alloy it also counts how the atoms share the space.", "Our own script averages the atoms' charges, and gives any maximum of the density on a bond between two like atoms of a non-metal or metalloid to those atoms.", "Electrons between the atoms, as in an electride, count as an atom's unless the density has a maximum there.", "The values leave out spin–orbit coupling."], "caution": "The crystal's structure or ground state is in some doubt; see the notes after the results.", "structure": {"cell": {"a": 6.444, "b": 8.634, "c": 4.297}, "sites": [["Ti", "8g", 0.2534, 0.1189, 0.25], ["Ir", "4c", 0, 0.8705, 0.25], ["Zn", "4c", 0, 0.363, 0.25]], "relaxed_in": "r²SCAN", "starting_structure": "a calculated one from the Alexandria database"}, "values": {"mean_charges_e": {"Ti": 1.36, "Ir": -2.09, "Zn": -0.63}, "mean_basin_volumes_Å3": {"Ti": 10.1, "Ir": 23.8, "Zn": 15.8}}, "ground_state": {"method": "r²SCAN", "program": "our DFT code", "energy_above_hull_meV_per_atom": 49, "magnetic_order": "antiferromagnetic", "kind_of_order_is_decided_in_this_method": false}, "notes_on_the_results": {"notes": ["The remaining notes are on the crystal's structure and ground state.", "The magnetic order is undecided, since the lowest states are too close to rank with confidence. DFT often gives a metal weak moments that the real one lacks, so this one's may not be real."]}, "run_times": {"this_property": ["Our DFT code, r²SCAN single point with Bader charges (16 atoms, 360 k-points, spin-polarised): 53 s on 16 vCPUs (Intel Xeon)."]}}